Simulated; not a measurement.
{"formula": "PtCu3", "space_group": "Pm-3m", "property": "pair of antisites", "of": {"defect": "Cu and Pt on each other's sites", "charge": 0}, "method": {"name": "r²SCAN supercell, relaxed in a fixed cell", "program": "dft", "known_error": "It wasn't checked against measurement; in seven tests a larger cell changed it by up to 0.34 eV, and may change it by more where the two atoms aren't neighbours or leave their sites."}, "notes": ["Two nearby atoms of unlike elements, from among Cu and Pt, were exchanged in a supercell of 64 atoms that repeats every 10.4 Å, and all atoms were relaxed in the fixed cell.", "The values leave out spin–orbit coupling."], "structure": {"cell": {"a": 3.684}, "sites": [["Pt", "1a", 0, 0, 0], ["Cu", "3c", 0, 0.5, 0.5]], "relaxed_in": "r²SCAN", "starting_structure": "a calculated one from the Materials Project"}, "values": {"energy_to_exchange_two_nearby_atoms_eV": 0.54}, "ground_state": {"method": "r²SCAN", "program": "dft", "energy_above_hull_meV_per_atom": 0, "magnetic_order": "none"}, "notes_on_the_results": {"notes": ["The pair is Cu–Pt (2.61 Å), whose exchange takes 0.54 eV.", "The mean distance to the atoms that were nearest to each site goes from 2.61 to 2.64 Å with Pt on Cu's site and from 2.61 to 2.58 Å with Cu on Pt's site.", "A learned potential (PET-OMat) gave DFT its first guess, and found no other low minimum by pushing the atoms around this pair, leaving aside any in which it goes back."]}, "run_times": {"this_property": ["The learned potential PET-OMat, relaxations of a supercell with an antisite pair (64 atoms, 1 defect position): 19 s on 16 vCPUs (Intel Xeon).", "r²SCAN relaxation in a fixed cell, 2 runs (64 atoms, 3×3×3 k-mesh, 3 steps): 5.2 to 6.4 min each on 16 vCPUs (AMD EPYC).", "r²SCAN single point, 3 runs (64 atoms): from 10 min to 12 min (both of those: 3×3×3 k-mesh, spin-polarised) on 16 vCPUs, summing to 33 min.", "r²SCAN single point, 2 runs (4 atoms): 2 s (432 k-points) and 6 s (3,456 k-points) on 4 vCPUs (AMD EPYC).", "Together these used 12 vCPU-hours.", "Its runs, timed or not, include those on the perfect crystal."]}}